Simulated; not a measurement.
{"formula": "HfRh4Zn2In", "space_group": "P4/mmm", "property": "Bader charges", "method": {"name": "r²SCAN, with Bader's analysis of the density", "program": "our DFT code", "known_error": "In our tests on over 100 crystals, our DFT code's and VASP's mean charges of an element differed by 0.01 e in the median, and by about 0.3 e at most, in perchlorates, where our DFT code's match a calculation with all the electrons."}, "notes": ["A Bader charge is not an oxidation state: in a salt it's usually smaller, and in an alloy it also counts how the atoms share the space.", "Our own script averages the atoms' charges, and gives any maximum of the density on a bond between two like atoms of a non-metal or metalloid to those atoms.", "Electrons between the atoms, as in an electride, count as an atom's unless the density has a maximum there.", "The values leave out spin–orbit coupling."], "structure": {"cell": {"a": 4.375, "c": 6.26}, "sites": [["Hf", "1a", 0, 0, 0], ["Rh", "4i", 0, 0.5, 0.2498], ["Zn", "1b", 0, 0, 0.5], ["Zn", "1c", 0.5, 0.5, 0], ["In", "1d", 0.5, 0.5, 0.5]], "relaxed_in": "r²SCAN", "starting_structure": "a calculated one from the Open Quantum Materials Database"}, "values": {"mean_charges_e": {"Hf": 1.75, "Rh": -0.79, "Zn": 0.37, "In": 0.68}, "mean_basin_volumes_Å3": {"Hf": 12.0, "Rh": 17.6, "Zn": 11.5, "In": 14.2}}, "ground_state": {"method": "r²SCAN", "program": "our DFT code", "energy_above_hull_meV_per_atom": 0, "magnetic_order": "none"}, "run_times": {"this_property": ["Our DFT code, r²SCAN single point with Bader charges (8 atoms, 720 k-points): 26 s on 4 vCPUs (AMD EPYC)."]}}